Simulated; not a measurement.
{"formula": "Li4Ag3SrF12", "space_group": "Im-3", "property": "relaxed structure and formation energy", "method": {"name": "r²SCAN", "program": "dft", "known_error": "On oxides and halides in our tests, it missed measured formation enthalpies by 0.07 eV per atom and volumes by 1% on average. Its competing phases and elements may have used any of our builds. Put on one zero, their energies agreed within 0.13 meV per atom in nine of ten, but about one magnetic run in fifty ended in another state."}, "notes": ["A learned potential took the relaxation's first steps, and DFT finished it. No distortion of lower symmetry was looked for, except any that an order of spins or orbitals brings, so the crystal may be unstable against one.", "The hull is built from a list of measured and predicted phases of these elements, in the same method. Most of those were relaxed by a learned potential and then loosely by DFT, which in a few left the potential's cell as it was.", "In our tests the cohesive energies of 22 transition metals missed by 0.4 eV per atom on average, and a compound carries its elements' errors in proportion.", "The formation energy is relative to bcc Li, fcc Ag, fcc Sr (ferromagnetic in r²SCAN, unlike the real metal; the moments lower that metal by about 8 meV per Sr atom) and F₂ molecules.", "Our list of phases has no other structure of this formula, so none was compared.", "r²SCAN can choose the wrong magnetic order, or give one to a crystal that really has none."], "caution": "Some of these results are doubtful; see the notes after them.", "structure": {"cell": {"a": 7.614}, "sites": [["Li", "8c", 0.25, 0.25, 0.25], ["Ag", "6b", 0, 0.5, 0.5], ["Sr", "2a", 0, 0, 0], ["F", "24g", 0, 0.185, 0.2948]], "relaxed_in": "r²SCAN", "before_relaxation": {"source": "a calculated one from the Alexandria database", "space_group": "Im-3", "cell": {"a": 7.793}, "sites": [["Li", "8c", 0.25, 0.25, 0.25], ["Ag", "6b", 0, 0.5, 0.5], ["Sr", "2a", 0, 0, 0], ["F", "24g", 0, 0.1819, 0.2944]]}}, "values": {"formation_energy_eV_per_atom": -2.525, "energy_above_hull_meV_per_atom": 0, "cohesive_energy_eV_per_atom": 3.89, "band_gap_eV": 1.4, "gap_is_direct": false, "least_direct_gap_eV": 1.93, "density_g_per_cm3": 5.02, "volume_Å3_per_atom": 11.03, "magnetic_order": "ferromagnetic", "kind_of_order_is_decided_in_this_method": false, "net_moment_μB_per_formula_unit": 3.0, "dimensions_of_bonding": 3, "is_polar": false, "nearest_neighbours_Å": {"Li–F": 2.0, "Ag–F": 2.1, "Sr–F": 2.65}, "neighbours": {"Li": "6 F at 2.00 Å [LiF₆ octahedron]", "Ag": "8 F (4 at 2.10 and 4 at 2.86 Å) [AgF₄ square, angles 84 to 96°; 4 more F at 3.28 Å]", "Sr": "12 F at 2.65 Å [SrF₁₂ icosahedron]", "F": "2 Li at 2.00 Å, 2 Ag at 2.10 and 2.86 Å and 1 Sr at 2.65 Å"}, "shortest_distances_of_other_pairs_Å": {"Li–Ag": 3.3, "Li–Sr": 3.3, "Li–Li": 3.81, "Ag–Ag": 3.81, "Ag–Sr": 3.81}, "lowest_mixture_of_other_formulas": [{"formula": "LiF", "space_group": "Fm-3m", "share_of_atoms": 0.4, "formation_energy_eV_per_atom": -3.171, "structure_is_from": "the Materials Project"}, {"formula": "AgF2", "space_group": "Pbca", "share_of_atoms": 0.3, "formation_energy_eV_per_atom": -1.328, "structure_is_from": "the Materials Project"}, {"formula": "SrAgF4", "space_group": "I4/mcm", "share_of_atoms": 0.3, "formation_energy_eV_per_atom": -2.799, "structure_is_by_analogy": true}], "energy_above_that_mixture_meV_per_atom": -18}, "notes_on_the_results": {"notes": ["Through its 6 F, Li shares faces with 2 Sr, edges with 6 Ag, and corners with 6 Li (Li–F–Li 145°). Through its 8 F, Ag shares edges with 8 Li, 4 Ag and 2 Sr, and corners with 4 Sr. Through its 12 F, Sr shares faces with 8 Li, edges with 6 Ag, and corners with 12 Ag.", "The relaxed crystal is itself among the listed phases, one from Alexandria.", "The magnetic order is undecided, since the lowest states are too close to rank with confidence.", "The band gap runs from the top of the valence bands at Γ in the majority spin to the bottom of the conduction bands at a point near k = (0.57, 0, 0.25) in the other. The least direct gap within one spin lies at Γ. Here k is in the reciprocal axes of the conventional cell.", "Without a U, the gap in r²SCAN of a compound with moments on an open d shell can be several times too narrow."]}, "run_times": {"relaxation_and_ground_state": ["The learned potential PET-MAD, first guess at the structure, which DFT may not use (20 atoms): 14 s on 4 vCPUs (AMD EPYC).", "r²SCAN single point, 7 runs: from 7 s (20 atoms, 4×4×4 k-mesh, light settings) to 21 s (20 atoms, 6×6×6 k-mesh, spin-polarised) on 4 vCPUs (Intel Xeon), summing to 92 s.", "r²SCAN single point, 4 runs (spin-polarised): from 10 s (40 atoms, 3×3×3 k-mesh, light settings) to 18 s (20 atoms, 6×6×6 k-mesh) on 16 vCPUs, summing to 50 s.", "r²SCAN relaxation (20 atoms, 4×4×4 k-mesh, spin-polarised, 5 steps): 8 s on 16 vCPUs (Intel Xeon).", "r²SCAN single point with band energies, 2 runs (20 atoms, 6×6×6 k-mesh, spin-polarised): 13 s (bands at 26 k-points) and 15 s (bands at 24 k-points) on 16 vCPUs (Intel Xeon).", "Together these used 30 vCPU-minutes."]}}